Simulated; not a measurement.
{"material": "amorphous Hf₀.₈Al₀.₂O₁.₃₈N₀.₃₅ on 4H-SiC", "family": "amorphous insulators on GaN and silicon carbide", "design": {"channel": "4H-SiC", "host": "Hf", "guest": "Al", "share": 0.2, "nitrogen": 0.2}, "what": "one cell of amorphous Hf₀.₈Al₀.₂O₁.₃₈N₀.₃₅", "formula": "Al8Hf32N14O55", "method": "Quenched from the melt with the learned potential PET-MAD, which also gave the vibrations, and relaxed with its cell in r²SCAN (our DFT code). The gap with vibrations is from one snapshot, so its difference from the gap at rest is noisy. A gap is at Γ. It passes over one filled level for every 20 anions, and up to as many empty ones that are spread over fewer than ten atoms. The optical permittivity is from r²SCAN in VASP.", "check_against_measurements": {"summary": "Barriers for holes were compared with 18 photoemission values from three groups, mostly of simple oxides on GaN. A change of insulator within one group's values was 0.63 eV off, against 1.03 eV for predicting no change, but among the metal oxides alone it was hardly better than predicting no change. Barriers for electrons failed the same check (1.6 eV off, no better than no change), and oxynitrides, the interface's own dipole and the other properties are unchecked.", "properties": {"barrier for holes": {"bar": "missed, with an error in a change of 0.63 eV, where 0.5 was allowed and predicting no change gives 1.03", "least_change_taken_as_resolved": "0.65 eV"}}, "failed": {"barrier for electrons": "an error in a change of 1.63 eV, against a bar of 0.50 and 1.60 for predicting no change"}}, "known_limit": "Against 12 measured cases on GaN and SiC, ten of this method's conduction edges were within about 0.8 eV, as often high as low. MgO's was about 3 eV too low, and that of an oxide of Al and Ti 1.5 eV too high. So a change in the barrier for electrons between insulators was no better than predicting none.", "caveats": ["By our own rule, a cell is partly crystallised if its cations' strongest Bragg peak is over half a perfect crystal's. Glassy ones have 0.15 to 0.4 of it, and some lie between.", "The hybrid's gaps of these glasses can miss those of real films by about 2 eV either way. Silica's is 9.9 eV against a measured 8.9 (Afanas'ev and Stesmans, 2000), and MgO's barriers on GaN are 2.3 eV for holes and 0.1 for electrons, against a measured 1.2 and 2.8 (Supardan and colleagues, 2019)."], "quench_ps": 14.4, "partly_crystallised": false, "density_g_cm3": 8.166, "optical_permittivity_zz": 4.418, "gap_ev": {"r2scan": 3.448, "hse06": 4.325, "dielectric_dependent_pbe0": 4.876, "dielectric_dependent_pbe0_with_vibrations": 4.725}, "cations": {"Al": {"anions_around": 4.125, "median_bond_angstrom": 1.802}, "Hf": {"anions_around": 6.156, "median_bond_angstrom": 2.133}}, "largest_force_left_ev_angstrom": 0.043, "structure_from_learned_potential": {"lattice_angstrom": [[11.239, 0.0, 0.0], [0.0, 11.239, 0.0], [0.0, 0.0, 11.239]], "sites_fractional": [["Al", 0.2159, 0.2516, 0.0509], ["O", 0.2516, 0.223, 0.7558], ["Hf", 0.3177, 0.4581, 0.2013], ["O", 0.4448, 0.8805, 0.3603], ["O", 0.3523, 0.257, 0.9641], ["O", 0.2158, 0.9408, 0.5199], ["O", 0.7173, 0.0083, 0.9104], ["O", 0.1221, 0.6236, 0.5304], ["O", 0.9879, 0.4236, 0.1437], ["Al", 0.6145, 0.366, 0.6941], ["O", 0.0575, 0.1409, 0.6823], ["O", 0.8511, 0.7888, 0.9743], ["O", 0.9469, 0.6616, 0.3744], ["O", 0.2436, 0.0285, 0.3071], ["Hf", 0.0753, 0.2919, 0.8094], ["Hf", 0.3339, 0.316, 0.6279], ["O", 0.2116, 0.4466, 0.7487], ["O", 0.1904, 0.5161, 0.3204], ["Hf", 0.2745, 0.7289, 0.9929], ["Hf", 0.7907, 0.4045, 0.4454], ["Hf", 0.0862, 0.9536, 0.6607], ["O", 0.7956, 0.8012, 0.4687], ["O", 0.1269, 0.6571, 0.8918], ["O", 0.0575, 0.7815, 0.6828], ["O", 0.8101, 0.7915, 0.2062], ["O", 0.4773, 0.0744, 0.8103], ["O", 0.7874, 0.5784, 0.5211], ["Hf", 0.9338, 0.078, 0.2371], ["O", 0.0355, 0.9163, 0.2618], ["Hf", 0.1577, 0.6293, 0.7142], ["O", 0.022, 0.6467, 0.1393], ["O", 0.7986, 0.0154, 0.3084], ["N", 0.2623, 0.2757, 0.204], ["O", 0.1183, 0.857, 0.0168], ["Hf", 0.4668, 0.2196, 0.1145], ["Hf", 0.0125, 0.5159, 0.3007], ["Hf", 0.4714, 0.717, 0.2708], ["O", 0.4556, 0.4165, 0.0659], ["O", 0.305, 0.738, 0.6735], ["O", 0.7377, 0.9895, 0.6729], ["O", 0.9091, 0.199, 0.8834], ["Hf", 0.5713, 0.0627, 0.6485], ["O", 0.1385, 0.1485, 0.9613], ["Hf", 0.7917, 0.1427, 0.0075], ["Hf", 0.0455, 0.9967, 0.9327], ["N", 0.3823, 0.6204, 0.8768], ["N", 0.7798, 0.4841, 0.2816], ["O", 0.1625, 0.3703, 0.9625], ["N", 0.9408, 0.3228, 0.6722], ["Hf", 0.3429, 0.4486, 0.9027], ["Al", 0.2458, 0.5772, 0.4538], ["N", 0.9408, 0.9711, 0.7858], ["Hf", 0.0709, 0.5274, 0.0081], ["Hf", 0.3675, 0.8449, 0.5206], ["Al", 0.2182, 0.1844, 0.3351], ["N", 0.9177, 0.0133, 0.0671], ["O", 0.4642, 0.1156, 0.2705], ["Hf", 0.6028, 0.4674, 0.169], ["Hf", 0.0248, 0.2448, 0.52], ["O", 0.5537, 0.6391, 0.6497], ["Hf", 0.4953, 0.5567, 0.4829], ["N", 0.25, 0.552, 0.0638], ["O", 0.5984, 0.6848, 0.4059], ["Hf", 0.3147, 0.0905, 0.8727], ["Hf", 0.9715, 0.8157, 0.125], ["N", 0.6151, 0.0425, 0.4763], ["N", 0.3625, 0.6851, 0.4383], ["O", 0.9952, 0.9172, 0.4996], ["Hf", 0.5369, 0.9758, 0.9676], ["Hf", 0.7843, 0.9776, 0.4779], ["O", 0.7306, 0.4771, 0.7379], ["O", 0.8544, 0.2228, 0.1625], ["Al", 0.7075, 0.6141, 0.6543], ["O", 0.7245, 0.3931, 0.0573], ["O", 0.7288, 0.2516, 0.4003], ["O", 0.7972, 0.7339, 0.6978], ["Hf", 0.46, 0.7485, 0.7788], ["Al", 0.1143, 0.9643, 0.3918], ["Hf", 0.564, 0.1964, 0.4018], ["Al", 0.8384, 0.3789, 0.1595], ["Hf", 0.3871, 0.9646, 0.2074], ["Hf", 0.6843, 0.7807, 0.0733], ["O", 0.8833, 0.1266, 0.5341], ["O", 0.3874, 0.8604, 0.9065], ["N", 0.3788, 0.054, 0.047], ["O", 0.4634, 0.3801, 0.7521], ["Hf", 0.7614, 0.6743, 0.3347], ["O", 0.5577, 0.3092, 0.2477], ["N", 0.6222, 0.6486, 0.1679], ["Hf", 0.8563, 0.1401, 0.713], ["N", 0.5563, 0.8912, 0.1276], ["N", 0.9704, 0.3836, 0.4174], ["O", 0.4841, 0.8963, 0.6482], ["O", 0.681, 0.2203, 0.7064], ["Al", 0.8918, 0.46, 0.7442], ["O", 0.2146, 0.2494, 0.4859], ["O", 0.6173, 0.804, 0.8866], ["O", 0.1913, 0.9761, 0.8078], ["O", 0.9721, 0.5779, 0.6839], ["Hf", 0.7944, 0.8648, 0.8182], ["O", 0.3357, 0.7823, 0.1588], ["O", 0.3368, 0.4684, 0.5303], ["Hf", 0.9417, 0.7092, 0.5548], ["O", 0.9716, 0.4411, 0.8783], ["O", 0.6055, 0.4132, 0.5384], ["O", 0.4626, 0.2069, 0.5623], ["O", 0.0614, 0.1319, 0.3637], ["O", 0.6095, 0.1503, 0.0378], ["N", 0.4559, 0.5251, 0.2948]]}, "structure_after_r2scan": {"lattice_angstrom": [[11.146, 0.014, 0.004], [0.014, 11.443, -0.079], [0.004, -0.079, 11.166]], "sites_fractional": [["Al", 0.2124, 0.258, 0.0496], ["O", 0.245, 0.2318, 0.7568], ["Hf", 0.322, 0.4573, 0.1998], ["O", 0.4427, 0.8782, 0.3613], ["O", 0.3514, 0.2573, 0.9657], ["O", 0.2167, 0.9336, 0.5151], ["O", 0.7179, 0.0112, 0.9054], ["O", 0.1217, 0.6124, 0.5332], ["O", 0.9891, 0.4244, 0.1435], ["Al", 0.6151, 0.3626, 0.695], ["O", 0.0517, 0.138, 0.6808], ["O", 0.8517, 0.7911, 0.9729], ["O", 0.9476, 0.655, 0.3763], ["O", 0.2467, 0.0359, 0.3078], ["Hf", 0.0651, 0.2845, 0.8162], ["Hf", 0.3315, 0.3201, 0.6288], ["O", 0.2277, 0.4604, 0.7452], ["O", 0.1924, 0.5131, 0.3199], ["Hf", 0.2756, 0.7287, 0.9961], ["Hf", 0.7873, 0.4034, 0.4434], ["Hf", 0.0854, 0.9523, 0.6583], ["O", 0.8057, 0.8016, 0.4696], ["O", 0.1255, 0.6561, 0.893], ["O", 0.0544, 0.7816, 0.6708], ["O", 0.8101, 0.7889, 0.2062], ["O", 0.4747, 0.0721, 0.8104], ["O", 0.783, 0.5757, 0.523], ["Hf", 0.9332, 0.0753, 0.2369], ["O", 0.0384, 0.9173, 0.2607], ["Hf", 0.1598, 0.6294, 0.7159], ["O", 0.0219, 0.6483, 0.1385], ["O", 0.7961, 0.0129, 0.3063], ["N", 0.2637, 0.2774, 0.2028], ["O", 0.1181, 0.8568, 0.0147], ["Hf", 0.4646, 0.219, 0.1156], ["Hf", 0.0136, 0.5104, 0.3038], ["Hf", 0.4709, 0.7166, 0.2709], ["O", 0.459, 0.4166, 0.062], ["O", 0.3035, 0.7388, 0.6762], ["O", 0.7382, 0.988, 0.67], ["O", 0.9073, 0.1966, 0.8843], ["Hf", 0.5703, 0.0618, 0.6472], ["O", 0.1346, 0.1514, 0.9649], ["Hf", 0.7893, 0.143, 0.0099], ["Hf", 0.0474, 0.9964, 0.9338], ["N", 0.3889, 0.6222, 0.8823], ["N", 0.7809, 0.4842, 0.2805], ["O", 0.1627, 0.3724, 0.9576], ["N", 0.9408, 0.3221, 0.6758], ["Hf", 0.3469, 0.4525, 0.9003], ["Al", 0.2478, 0.5732, 0.4546], ["N", 0.942, 0.9693, 0.7854], ["Hf", 0.0708, 0.5283, 0.0085], ["Hf", 0.3686, 0.841, 0.5209], ["Al", 0.2172, 0.1891, 0.3336], ["N", 0.9158, 0.012, 0.0657], ["O", 0.47, 0.1143, 0.2689], ["Hf", 0.6046, 0.467, 0.1681], ["Hf", 0.0209, 0.2432, 0.521], ["O", 0.5517, 0.6362, 0.6509], ["Hf", 0.499, 0.5564, 0.4821], ["N", 0.2518, 0.5502, 0.0634], ["O", 0.6001, 0.6867, 0.4073], ["Hf", 0.3135, 0.0993, 0.8724], ["Hf", 0.9725, 0.8146, 0.1242], ["N", 0.617, 0.0478, 0.4752], ["N", 0.3636, 0.6816, 0.4398], ["O", 0.9945, 0.9513, 0.4974], ["Hf", 0.5374, 0.9759, 0.9663], ["Hf", 0.7887, 0.977, 0.4767], ["O", 0.7291, 0.4748, 0.7392], ["O", 0.8631, 0.2211, 0.1631], ["Al", 0.7055, 0.6101, 0.6595], ["O", 0.724, 0.3788, 0.059], ["O", 0.7268, 0.2555, 0.3887], ["O", 0.7944, 0.7294, 0.7007], ["Hf", 0.459, 0.7488, 0.7811], ["Al", 0.1173, 0.973, 0.3897], ["Hf", 0.5626, 0.198, 0.4031], ["Al", 0.8409, 0.3736, 0.1604], ["Hf", 0.3905, 0.966, 0.2082], ["Hf", 0.6837, 0.7784, 0.0717], ["O", 0.8713, 0.137, 0.5319], ["O", 0.3858, 0.8556, 0.9091], ["N", 0.3786, 0.0535, 0.0462], ["O", 0.4658, 0.3799, 0.7548], ["Hf", 0.7633, 0.675, 0.3345], ["O", 0.5445, 0.3154, 0.2511], ["N", 0.6214, 0.6475, 0.1655], ["Hf", 0.8534, 0.1368, 0.7123], ["N", 0.5584, 0.8917, 0.1263], ["N", 0.9691, 0.3836, 0.4207], ["O", 0.486, 0.8958, 0.6471], ["O", 0.6801, 0.2192, 0.708], ["Al", 0.8909, 0.4573, 0.7481], ["O", 0.2136, 0.2515, 0.4867], ["O", 0.6182, 0.8075, 0.8848], ["O", 0.1927, 0.9832, 0.8052], ["O", 0.9711, 0.5744, 0.6916], ["Hf", 0.7945, 0.8649, 0.817], ["O", 0.3355, 0.7836, 0.1606], ["O", 0.3421, 0.4655, 0.5244], ["Hf", 0.9389, 0.6934, 0.5591], ["O", 0.9673, 0.4379, 0.8835], ["O", 0.6056, 0.4101, 0.5388], ["O", 0.4616, 0.2078, 0.5667], ["O", 0.0615, 0.1381, 0.3583], ["O", 0.6083, 0.1467, 0.0405], ["N", 0.4594, 0.5293, 0.2916]]}, "run_times": ["r²SCAN and HSE06 on the channel's crystal in our DFT code (8 atoms): 8 s on 16 vCPUs (Intel Xeon).", "melt, quench and vibrations of the glass with PET-MAD, 6 runs (109 atoms): 2,021 to 3,197 s each on 4 vCPUs (AMD EPYC).", "r²SCAN relaxation of the glass in our DFT code, 6 runs (109 atoms): 165 to 440 s each on 16 vCPUs (AMD EPYC).", "levels of the glass in our DFT code, once with HSE06 and twice with dielectric-dependent PBE0, 6 runs (109 atoms): 573 to 859 s each on 16 vCPUs (AMD EPYC, Intel Xeon).", "melt and quench of the insulator on the channel with PET-MAD, 10 runs (277 atoms): 1,428 to 2,569 s each on 16 vCPUs (AMD EPYC).", "r²SCAN relaxation of the stack in our DFT code, 10 runs (373 atoms): 226 to 657 s each on 16 vCPUs (AMD EPYC, Intel Xeon)."]}